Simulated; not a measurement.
{"formula": "MnNi2Pd8", "space_group": "C2/m", "property": "Bader charges", "method": {"name": "r²SCAN, with Bader's analysis of the density", "program": "our DFT code", "known_error": "In our tests on over 100 crystals, our DFT code's and VASP's mean charges of an element differed by 0.01 e in the median, and by about 0.3 e at most, in perchlorates, where our DFT code's match a calculation with all the electrons."}, "notes": ["Sites are numbered by element in the order of the structure's list, and are given only where an element's atoms differ by 0.05 e or more.", "A Bader charge is not an oxidation state: in a salt it's usually smaller, and in an alloy it also counts how the atoms share the space.", "Our own script averages the atoms' charges, and gives any maximum of the density on a bond between two like atoms of a non-metal or metalloid to those atoms.", "Electrons between the atoms, as in an electride, count as an atom's unless the density has a maximum there.", "The remaining notes are on the crystal's structure and ground state.", "r²SCAN can give a metal moments that are too large, or that the real one lacks, and can choose the wrong order."], "structure": {"cell": {"a": 13.784, "b": 3.898, "c": 6.111, "beta": 106.65}, "sites": [["Mn", "2a", 0, 0, 0], ["Ni", "4i", 0.2735, 0, 0.3617], ["Pd", "4i", 0.0979, 0, 0.4606], ["Pd", "4i", 0.1817, 0, 0.9206], ["Pd", "4i", 0.3567, 0, 0.8009], ["Pd", "4i", 0.4543, 0, 0.2705]], "relaxed_in": "r²SCAN", "starting_structure": "a calculated one from the Alexandria database"}, "values": {"mean_charges_e": {"Mn": 0.96, "Ni": 0.37, "Pd": -0.21}, "charges_of_unlike_sites_e": {"Pd1": -0.2, "Pd2": -0.19, "Pd3": -0.25, "Pd4": -0.22}, "mean_basin_volumes_Å3": {"Mn": 10.7, "Ni": 11.1, "Pd": 15.5}}, "ground_state": {"method": "r²SCAN", "program": "our DFT code", "energy_above_hull_meV_per_atom": 26, "magnetic_order": "ferromagnetic"}, "run_times": {"this_property": ["Our DFT code, r²SCAN single point with Bader charges (11 atoms, 600 k-points, spin-polarised): 62 s on 16 vCPUs (Intel Xeon)."]}}